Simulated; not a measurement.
{"formula": "C14H20CoSi2", "space_group": "P2_1", "property": "effective masses", "method": {"name": "r²SCAN+rVV10 without spin–orbit coupling or phonons, as the bare bands' conductivity masses, averaged over each edge's carriers at 300 K", "program": "The DFT code and BoltzTraP2 26.3.1"}, "notes": ["A carrier's mass is the harmonic mean over directions.", "The distance to the next band is the least at one k-point, among the states within 0.1 eV of the edge.", "A density-of-states mass is that of one band with both spins which would hold as many carriers.", "The moments are held in their order, which a real crystal may have lost at 300 K. Another order, even of nearly the same energy, can halve or double a heavy mass.", "Values are capped at 50 mₑ. A heavier mass is only rough, and the interpolation's noise can make it far too light.", "The remaining notes are on the crystal's structure and ground state.", "Without a U, the gap in r²SCAN+rVV10 of a compound with moments on an open d shell can be several times too narrow.", "r²SCAN+rVV10 can choose the wrong magnetic order, or give one to a crystal that really has none."], "caution": "Some of these results are doubtful; see the notes after them.", "values": {"electron_mass_mₑ": 5.1, "electron_masses_by_direction_mₑ": {"along a": 2.8, "along b": 4.3, "along c": "over 50"}, "electron_density_of_states_mass_mₑ": 3.8, "effective_density_of_conduction_states_at_300_K_per_cm3": 1.8e+20, "conduction_bottom_at": "Γ", "distance_to_the_next_conduction_band_of_its_spin_eV": 0.0, "distance_to_the_conduction_bottom_of_the_other_spin_eV": 0.54, "hole_mass_mₑ": "over 50", "hole_masses_by_direction_mₑ": {"along c": 49, "along b": "over 50", "along a": "over 50"}, "hole_density_of_states_mass_mₑ": 15, "effective_density_of_valence_states_at_300_K_per_cm3": 1.5e+21, "valence_top_at": "Γ", "distance_to_the_next_valence_band_of_its_spin_eV": 0.0, "distance_to_the_valence_top_of_the_other_spin_eV": 1.41}, "structure": {"cell": {"a": 8.122, "b": 10.163, "c": 8.414, "beta": 89.96}, "sites": [["Co", "2a", 0.2085, -0.0001, 0.0923], ["Si", "2a", 0.1965, 0.0798, 0.7041], ["Si", "2a", 0.4081, 0.9228, 0.755], ["C", "2a", 0.0134, 0.5237, 0.0199], ["C", "2a", 0.0309, 0.5598, 0.8556], ["C", "2a", 0.0397, 0.0057, 0.567], ["C", "2a", 0.08, 0.164, 0.1739], ["C", "2a", 0.1005, 0.1101, 0.9027], ["C", "2a", 0.1658, 0.1907, 0.0275], ["C", "2a", 0.2695, 0.2403, 0.6202], ["C", "2a", 0.2795, 0.8093, 0.0504], ["C", "2a", 0.2797, 0.8334, 0.2187], ["C", "2a", 0.3619, 0.7628, 0.6519], ["C", "2a", 0.3803, 0.4813, 0.2993], ["C", "2a", 0.3986, 0.8919, 0.9738], ["C", "2a", 0.3914, 0.9369, 0.2481], ["C", "2a", 0.4591, 0.9764, 0.0972], ["H", "2a", 0.0093, 0.4139, 0.3849], ["H", "2a", 0.0644, 0.5721, 0.4528], ["H", "2a", 0.0788, 0.4439, 0.0765], ["H", "2a", 0.0954, 0.9836, 0.4516], ["H", "2a", 0.1112, 0.5128, 0.7703], ["H", "2a", 0.1017, 0.211, 0.2872], ["H", "2a", 0.1653, 0.3073, 0.6039], ["H", "2a", 0.201, 0.7385, -0.0084], ["H", "2a", 0.2035, 0.7831, 0.3046], ["H", "2a", 0.2381, 0.728, 0.6806], ["H", "2a", 0.2638, 0.2622, 0.0138], ["H", "2a", 0.2897, 0.4037, 0.278], ["H", "2a", 0.329, 0.2268, 0.5049], ["H", "2a", 0.3586, 0.2883, 0.6983], ["H", "2a", 0.3447, 0.5671, 0.2289], ["H", "2a", 0.3713, 0.7723, 0.5231], ["H", "2a", 0.3716, 0.5088, 0.4246], ["H", "2a", 0.419, 0.9808, 0.362], ["H", "2a", 0.4495, 0.6874, 0.6898], ["H", "2a", 0.4548, 0.5566, 0.9198]], "relaxed_in": "r²SCAN+rVV10", "starting_structure": "a measured one from the Crystallography Open Database"}, "ground_state": {"method": "r²SCAN+rVV10", "program": "dft", "energy_above_hull_meV_per_atom": 170, "magnetic_order": "ferromagnetic", "kind_of_order_is_decided_in_this_method": false}, "notes_on_the_results": {"notes": ["Electrons, whose edge lies at Γ: 2.81 mₑ along a, 4.33 along b and 260 along c, with a harmonic mean of 5.07. Their density-of-states mass, that of one band with both spins which would hold as many carriers as all their valleys do, is 3.77 mₑ. At the edge's own wavevector, the next band of its spin lies 0.19 eV higher. Among the states within 0.1 eV of the edge, that vertical distance falls to zero. The other spin's edge lies about 0.54 eV higher.", "Holes, whose edge lies at Γ: 48.9 mₑ along c, 130 along b and 290 along a, with a harmonic mean of 94. Their density-of-states mass, that of one band with both spins which would hold as many carriers as all their valleys do, is 15.1 mₑ. At the edge's own wavevector, the next band of its spin lies 0.01 eV lower. Among the states within 0.1 eV of the edge, that vertical distance falls to zero. The other spin's edge lies about 1.41 eV lower.", "The gap of these bands, 0.82 eV, is well under HSE06's, 2.33, but HSE06 can overstate the gaps of such compounds, so either may be the nearer.", "The remaining notes are on the crystal's structure and ground state.", "The magnetic order is undecided, since the lowest states are too close to rank with confidence.", "The gap depends on the order: in r²SCAN+rVV10 and on the same k-points, another state, with opposed spins and no net moment, has a gap that is 0.08 eV wider."], "on_the_method": {"known_error": "We have no test on magnets or on crystals of molecules or on bands as narrow as its electrons' and holes', whose masses depend strongly on the functional, and whose real carriers often hop as small polarons."}}, "run_times": {"this_property": ["r²SCAN+rVV10 single point with band energies, 5 runs (74 atoms, 60 k-points, spin-polarised): from 2.4 min (bands at 30 k-points) to 10 min (bands at 320 k-points) on 16 vCPUs (Intel Xeon), summing to 30 min.", "BoltzTraP2, band interpolation and Boltzmann transport (74 atoms, 4 bands, 285 irreducible k-points): 2 s on 4 vCPUs (AMD EPYC).", "Together these used 7.9 vCPU-hours."]}}